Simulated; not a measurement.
{"fragment": "Co(CO)3(NO)", "formula": "CoC3NO4", "covered_by": "N(CH3)2*, 3 in the cell, or 2.6 a nm²", "face": "CoSi(100)", "about": "Part of a network of reactions for the thermal atomic layer deposition of CoSi on itself. The slab was cut from the crystal at rev-vdW-DF2's lattice (a = 4.419 Å), and is 7.5 Å thick, with its lowest 50% of atoms held and Co and Si outermost. In rev-vdW-DF2 it had the lowest surface energy, by only 1 to 3%, of 29 endings of 6 low-index faces that aren't polar, each in its smallest cell, at chemical potentials midway between those of the film's equilibria with its two neighbouring solids. In rev-vdW-DF2's tests of this slab with Cl, CO and an adatom, a finer k-mesh than the energies' moved an energy of adsorption by up to 0.008 eV (0.5%), a wider cell (where the site was the same) by 0.005 eV (0.3%), and more held layers by 0.01 eV (0.7%), where the percentages are of those energies' mean size. The clean slab has no moment in rev-vdW-DF2, but r²SCAN+rVV10 has a magnetic state that is 20 meV an atom lower, which isn't used.", "method": "Plane-wave PAW DFT in our DFT code. rev-vdW-DF2 made the structures and vibrations, from starts that learned potentials proposed, and r²SCAN+rVV10, optB88-vdW and RPBE are single points on those structures. optB88-vdW is close kin to rev-vdW-DF2, so their agreement shows little. RPBE has no dispersion, so it binds large fragments too weakly, to the slab and to each other. A star marks what is adsorbed. Energies are electronic, with no zero-point energy unless they say so. PET-MAD ran with D3 dispersion. The slab is Co48Si48, with its lowest 48 atoms held, in a cell of 1.17 nm² by 27.5 Å, with a dipole correction. Its k-mesh is 2×2 shifted for structures and 3×3 for energies, which are extrapolated from a Gaussian smearing of 0.2 eV. Each energy had a search for lower electronic states. rev-vdW-DF2's also tested for a magnet, and the other methods have spin only where it found one. In a bond or a structure the slab's atoms are marked (s) and the layer's (l), and z is from the slab's highest atom under the layer alone. Atoms count as bonded within 1.22 times the sum of their covalent radii plus 0.1 Å, and hollows of different stacking aren't told apart. Wavenumbers are with the slab held still, so by the reduced mass the stretch of a bond to one of its atoms is too low, by up to about half where that atom is much the lighter. The layer is held still too, so the stretch of a heavy atom's bond to one of its light atoms can be several times too low. The layer's copies are spectators, and whatever the equation names is added to them. Every structure has that same count, which stay whole on the slab but are arranged anew, and its energy is taken against the layer alone, as its own search arranged it, which needn't be the lowest way. What is added can squeeze the spectators into the rest of a small cell, which can cost more than on a wide face at this coverage. Only a metal atom that is added, bare or in a complex, may bond to spectators, and not if one of its ligands is their like. Any other bond to one counts as another species, and so as another step. Whether such a layer would form, or last at a process's temperature, isn't tested here.", "the_layer_alone_in_rev-vdW-DF2": {"copies_by_their_bonds": {"N to 1 Co and 1 Si": 3}}, "known_errors": ["Against 9 binding energies of H, O and small molecules on Ru, Rh and Ir, derived from measurements, the mean absolute error was 0.33 eV (29% of the mean size) in rev-vdW-DF2, 0.49 (43%) in r²SCAN+rVV10, 0.33 (29%) in optB88-vdW and 0.29 (25%) in RPBE. In rev-vdW-DF2, all of them were too strong. RPBE's error is mostly that of NH₃ and two alkanes, which it binds too weakly or not at all. In rev-vdW-DF2, 7 differences between them of over 0.2 eV (0.61 on average) were 25% off, and 100% had the right sign. So rev-vdW-DF2 missed our pass mark (0.2 eV and 25%, with differences under 50% off and 85% right in sign). Trends between faces are barely tested. No measured case had a halogen, a precursor or a large ligand, or was on Mo or a compound.", "In all 26 whole reactions that were checked against tabulated enthalpies (of metal halides, carbonyls and RuO₄), all four methods put the way from the gaseous precursor to the film too far uphill, by a mean 1.6 to 1.9 eV a molecule (47% to 57% of the mean size). Their spread doesn't show this error, and how it's shared among the steps is unknown.", "That check is of clean faces. Among spectators only two values were checked, water's binding among O on Ru and CO's barrier to burning among O on Rh (with 0.44 of a layer, against the measured 0.5), and the mean absolute error was 0.18 eV (20% of the mean size) in rev-vdW-DF2, 0.33 (37%) in r²SCAN+rVV10, 0.18 (21%) in optB88-vdW and 0.27 (30%) in RPBE. These are too few for a pass.", "A lower arrangement may exist. A fragment that is no step's reactant has seldom had such a start.", "Of 161 random states and tops on covered faces, a search twice as long from another seed found one lower by over 0.1 eV for 29 (18%), by 1.12 eV at most, and only a higher one for 25. It found one for 1 of the 2 that had none.", "In 14 random cases with no spin in the narrower cells, VASP's r²SCAN+rVV10 gave the saddles' heights over their two ends within 0.008 eV of this program's on average (1.0% of their mean size), and 0.04 eV at worst."], "search": "The learned potential PET-MAD relaxed 56 starts, and then 32 changes to the lowest. The starts brought the free molecule down onto the layer or into a hole in it, or took its poses from the clean face, so a lower form may lie behind a barrier. One more had DFT's state on the clean face, held while the spectators settled. Some were set aside, as it broke up (6 starts). Another learned potential relaxed the lowest again. DFT relaxed 4 of the proposed structures.", "reaction": "Co(CO)3(NO)(g) → Co(CO)3(NO)*", "its_energy_eV": {"covered": {"rev-vdW-DF2": -1.99, "r²SCAN+rVV10": -2.46, "optB88-vdW": -2.07, "RPBE": 0.1, "range": "2.56 eV, 155% of their mean size (0.47 eV without RPBE)", "signs": "differ, but only by RPBE's"}}, "entrance": "PET-MAD pressed the molecule through the layer onto the slab and lifted it off in several ways, and DFT relaxed only the highest point of the lowest one or two, with the height of its centre held and springs that keep its bonds from stretching far, which can raise it. A point whose layer then moved by over 0.8 Å is passed over, so the easiest way in may be lower. It lay 5.5 Å from the slab, and at -0.21 eV against the free molecule in rev-vdW-DF2. So no clear barrier over the gas was seen, but the potential may hide one further in. The layer moved by up to 0.3 Å in that relaxation, so a point further in may lie higher.", "in_rev-vdW-DF2": {"bonded": "Co to 1 Co and 1 Si; C to 1 Co; N to 2 Co; O to 1 Si", "bonds_to_the_slab_Å": {"Co1–Si(s)": [2.33], "Co1–Co(s)": [2.68], "C6–Co(s)": [1.8], "N8–Co(s)": [1.87, 2.04], "O9–Si(s)": [1.78]}, "own_bonds_Å": {"Co1–C2": 1.78, "C2–O3": 1.15, "Co1–C4": 1.76, "C4–O5": 1.16, "Co1–C6": 2.16, "C6–O7": 1.18, "Co1–N8": 1.86, "N8–O9": 1.42}, "bader_charge_e": -1.56, "bader_charges_e": {"Co1": 0.57, "C2": 0.98, "O3": -1.11, "C4": 0.9, "O5": -1.13, "C6": 0.76, "O7": -1.14, "N8": -0.5, "O9": -0.9}, "work_function_eV": {"the_layer_alone": 3.65, "with_it": 4.27}, "to_the_nearest_spectators_Å": ["O5–H(l) 2.31", "C4–H(l) 2.45", "Co1–H(l) 3.05"], "structure_Å": "Co1 0.00 0.00 1.86; C2 0.85 0.46 3.35; O3 1.38 0.71 4.35; C4 -1.30 -0.64 2.84; O5 -2.10 -0.94 3.63; C6 -1.13 1.83 1.64; O7 -1.31 2.55 2.56; N8 1.48 0.41 0.81; O9 2.36 1.39 1.34; Si(s) -0.60 -0.97 -0.17; Co(s) -1.29 1.33 -0.08; Co(s) 1.19 0.65 -1.02; Co(s) 1.66 -1.49 0.10; Si(s) 2.88 2.30 -0.10; H(l) -4.25 -0.53 2.88; H(l) -1.70 -2.85 1.85; H(l) 0.72 -2.78 2.88"}, "notes": ["So that value says nothing of the layer's effect, and isn't given."], "doubts": ["Some of these results are doubtful; see the notes after them."], "notes_on_the_results": {"doubts": ["Co(CO)3(NO)* has a pose 0.37 eV lower in rev-vdW-DF2 that counts as broken, though its Co–C distance is only 2.53 Å, so its energy depends on where a bond is taken to end.", "In rev-vdW-DF2 2 of 4 starts of Co(CO)3(NO)* didn't stay as they were. The lowest of those became Co(CO)3* + NO*, 0.44 eV below the given state, which may be short-lived.", "On PET-MAD 6 of 56 starts of Co(CO)3(NO)* broke up, so it may split where it reaches the slab, as most of those starts put it in a ready hole in the layer. Its state is only the lowest that stayed whole."]}, "run_times": ["a search for a fragment's layers with the learned potential PET-MAD (168 atoms): 3,840 s on 16 vCPUs (AMD EPYC).", "anneals by molecular dynamics, and relaxations with a learned potential, and not DFT (123 atoms): 62 s on one shared H100.", "relaxations with a learned potential, and not DFT, 2 runs (123 to 132 atoms): 1 to 2 s each on one shared H100.", "rev-vdW-DF2 relaxation of a slab in our DFT code, 13 runs (123 to 132 atoms): 98 to 1,022 s each on 16 vCPUs (AMD EPYC, Intel Xeon).", "rev-vdW-DF2 single point on a slab in our DFT code, with a search for lower electronic states, 9 runs (123 to 132 atoms): 28 to 2,556 s each on 16 vCPUs (AMD EPYC, Intel Xeon).", "a search for a fragment's poses with the learned potential PET-MAD (105 atoms): 2,188 s on 16 vCPUs (AMD EPYC).", "a search for a fragment's poses among spectators with the learned potential PET-MAD (132 atoms): 1,509 s on 16 vCPUs (Intel Xeon).", "a search for spectators' places around a held fragment with the learned potential PET-MAD (132 atoms): 274 s on 16 vCPUs (AMD EPYC).", "r²SCAN+rVV10 single point on a slab in our DFT code, with a search for lower electronic states, 6 runs (123 to 132 atoms): 166 to 298 s each on 16 vCPUs (AMD EPYC, Intel Xeon).", "optB88-vdW single point on a slab in our DFT code, with a search for lower electronic states, 6 runs (123 to 132 atoms): 58 to 280 s each on 16 vCPUs (AMD EPYC, Intel Xeon).", "RPBE single point on a slab in our DFT code, with a search for lower electronic states, 6 runs (123 to 132 atoms): 45 to 82 s each on 16 vCPUs (AMD EPYC).", "rev-vdW-DF2 force constants of an adsorbate by finite differences in our DFT code, 4 runs (132 atoms): 376 to 1,879 s each on 16 vCPUs (AMD EPYC, Intel Xeon).", "rev-vdW-DF2 relaxation with a molecule's height held in our DFT code, with the learned potential PET-MAD choosing the steps, 2 runs (132 atoms): 368 to 654 s each on 16 vCPUs (Intel Xeon)."]}